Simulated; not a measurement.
{"formula": "CuCl", "space_group": "F-43m", "property": "the gap and the moments in a hybrid functional", "method": {"name": "a hybrid functional, starting from the crystal as relaxed in r²SCAN", "program": "dft", "settings": {"hybrid": "r2SCANh"}, "run_in": "r²SCANh", "as_run": ["The DFT code calculated the crystal as relaxed in r²SCAN, with no atom moved, in r²SCANh, which has 10% exact exchange at every range, with the rest of exchange and correlation from r²SCAN."], "in_general": "Bands and any moments are made self-consistent in the hybrid from the ground state's magnetic order, with atoms held and without spin–orbit coupling. The less a crystal screens, the more exact exchange it needs. In our tests against 125 nonmagnetic solids' measured gaps, HSE06 was mostly nearer where PBE0 gave under 5 eV, which averaged 0.5 too wide. PBE0 was nearer above. Beyond 6.5 eV both fell short. The DFT code gives the levels and the moments, and our own scripts find the band edges among them."}, "notes": ["The DFT code calculated the crystal as relaxed in r²SCAN, with no atom moved, in r²SCANh, which has 10% exact exchange at every range, with the rest of exchange and correlation from r²SCAN."], "values": {"band_gap_by_r²SCANh_in_eV": 1.92}, "structure": {"cell": {"a": 5.357}, "sites": [["Cu", "4a", 0, 0, 0], ["Cl", "4c", 0.25, 0.25, 0.25]], "relaxed_in": "r²SCAN", "starting_structure": "a measured one from the Crystallography Open Database"}, "notes_on_the_results": {"notes": ["Band gap (r²SCANh): 1.92 eV, direct, at Γ. r²SCAN's own gap is 0.97 eV, and direct."]}, "run_times": {"this_calculation": ["r²SCANh single point (2 atoms, 7×7×7 k-mesh): 4 s on 16 vCPUs (Intel Xeon)."]}}